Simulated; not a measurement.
{"formula": "SrBi2S4", "space_group": "Cmcm", "property": "orbital make-up of the electronic states", "method": {"name": "r²SCAN+rVV10, with Löwdin's projections of the states", "program": "our DFT code", "known_error": "In our tests on 61 crystals, our DFT code and VASP agreed within 0.05 eV on a centre and 1 point on a share nine times in ten, but another choice of orbitals often changes a share by 10 to 60% of itself, and typically moves a centre by 0.1 eV, or by 0.3 for an early metal's d and 0.7 for a metal's p."}, "notes": ["Our DFT code projects the states on free atoms' orbitals, made orthogonal by Löwdin's method, and our own script averages over energy, so counts and shares are approximate.", "A shell's centre is the mean energy of the middle 80% of its filled states, over all its element's atoms, and its marks are the means around their 10% and 90% points. Its count includes its share of the bonds, so a formally empty shell has one too.", "Energies are from the valence-band top, and states are counted down to −17 eV. A shell may have gaps between its marks, so its centre is a mean and needn't be a level. Weight in a distant band can pull a mark far out, and the centre too.", "The shares of the highest filled and the lowest empty state are means over any states that are degenerate with them. Those within 0.3 eV can differ, since a flatter band nearby can outweigh that state.", "The rest of the states lies in shells that aren't named, such as most elements' outer s, or in no orbital, as between the atoms. Most metals' empty p shells aren't projected on, so their neighbours' counts and shares take in part of that weight.", "The empty d shell of Sr is projected on for the shares, and not for the counts.", "The d shell of Sr is wide enough to take in part of the neighbours' states, so its weight in the filled states can be too high.", "These states are calculated without spin–orbit coupling, which would split Bi 6p, and could mix or swap the make-up of the band edges.", "The remaining notes are on the crystal's structure and ground state.", "The ground state's two gaps alone don't show whether spin–orbit coupling has inverted the bands.", "Without spin–orbit coupling, the gap in r²SCAN+rVV10 of a compound of Pb, Bi or Po can be far wider than the real one, as it is in PbTe and Bi₂Te₃.", "With spin–orbit coupling a gap in r²SCAN+rVV10 is usually too narrow, unless the bands are inverted, so it needn't be nearer the real one than the gap without."], "caution": "The crystal's structure or ground state is in some doubt; see the notes after the results.", "values": {"filled_shells": {"Bi 6s": {"electrons_per_atom": 2.0, "centre_eV": -9.95, "lower_mark_eV": -13.4, "upper_mark_eV": -2.6}, "Bi 6p": {"electrons_per_atom": 2.1, "centre_eV": null, "lower_mark_eV": null, "upper_mark_eV": -2.2}, "S 3p": {"electrons_per_atom": 4.9, "centre_eV": -2.11, "lower_mark_eV": -4.5, "upper_mark_eV": -0.6}}, "shares_within_0.3_eV_of_the_valence_band_top_percent": {"S 3p": 79, "Bi 6s": 14, "Sr 4d": 2, "Bi 6p": 2, "the rest": 2}, "shares_within_0.3_eV_of_the_conduction_band_bottom_percent": {"Bi 6p": 65, "S 3p": 12, "Sr 4d": 3, "Bi 6s": 1, "the rest": 19}, "shares_of_the_highest_filled_state_percent": {"S 3p": 81, "Bi 6s": 15, "Bi 6p": 1, "the rest": 2}, "shares_of_the_lowest_empty_state_percent": {"Bi 6p": 74, "S 3p": 5, "Bi 6s": 1, "the rest": 21}}, "structure": {"cell": {"a": 4.02, "b": 13.28, "c": 13.633}, "sites": [["Sr", "4c", 0, 0.114, 0.25], ["Bi", "8f", 0, 0.3662, 0.0719], ["S", "4a", 0, 0, 0], ["S", "4c", 0, 0.4552, 0.25], ["S", "8f", 0, 0.272, 0.6184]], "relaxed_in": "r²SCAN+rVV10", "starting_structure": "a calculated one from the Alexandria database"}, "ground_state": {"method": "r²SCAN+rVV10", "program": "our DFT code", "energy_above_hull_meV_per_atom": 21, "magnetic_order": "none"}, "notes_on_the_results": {"notes": ["Part of Bi 6p lies far down, among the s bands, which pull its lower mark down to −12.3 eV, and can pull its centre too, which comes out at −4.51 eV, so neither is given as a value.", "The remaining notes are on the crystal's structure and ground state.", "Another structure of this formula, one built by analogy with a form of PbBi₂S₄, in space group Pnma, lies 20 meV per atom below the crystal."]}, "run_times": {"this_property": ["Our DFT code, r²SCAN+rVV10 single point with density of states, 2 runs (14 atoms, 147 k-points, 900-point k-mesh for the density of states): 36 to 46 s each on 16 vCPUs (AMD EPYC).", "Of these, the runs added for the analysis of the shells (methods run: r²SCAN+rVV10) used 9.6 vCPU-minutes.", "Of these, the runs added for the analysis of the band edges (methods run: r²SCAN+rVV10) used 12 vCPU-minutes.", "A calculation may also rest on runs that weren't added for it."]}}